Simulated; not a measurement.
{"formula": "Li2TaNbO6", "space_group": "P4mm", "property": "lattice thermal conductivity", "of": {"temperature_K": 300}, "method": {"name": "harmonic phonons by finite displacements in r²SCAN", "program": "Our DFT code for the forces and phonopy 4.13 for the interpolation, with our own scripts for the force constants and sums", "known_error": "In our tests of r²SCAN, 11 of 136 crystals with a measured structure had an imaginary mode, and in 7 crystals whose lowest mode was at 20i to 73i cm⁻¹, VASP's lay within 9 cm⁻¹ of it."}, "notes": ["The values leave out spin–orbit coupling.", "The remaining notes are on the crystal's structure and ground state.", "The gap in r²SCAN is typically 20 to 30% too narrow, by our tests."], "caution": "Some of these results are doubtful; see the notes after them.", "values": {"conductivity_W_per_m_K": null}, "structure": {"cell": {"a": 5.526, "c": 4.07}, "sites": [["Li", "2c", 0.5, 0, 0], ["Ta", "1a", 0, 0, 0.2643], ["Nb", "1b", 0.5, 0.5, 0.2705], ["O", "1a", 0, 0, 0.7101], ["O", "1b", 0.5, 0.5, 0.7084], ["O", "4d", 0.25, 0.25, 0.1854]], "relaxed_in": "r²SCAN", "starting_structure": "a calculated one from the Alexandria database"}, "ground_state": {"method": "r²SCAN", "program": "our DFT code", "energy_above_hull_meV_per_atom": 91, "magnetic_order": "none"}, "notes_on_the_results": {"notes": ["No conductivity was calculated, since the Boltzmann equation needs every phonon to be real.", "There are imaginary modes at 2 of the 7 wavevectors that were calculated. The lowest calculated mode is 79i cm⁻¹ at Z. It has 91% of its kinetic energy on O. O moves furthest. So the crystal would distort at 0 K, unless zero-point motion prevents it. Heat can make such a structure stable, which harmonic phonons can't show."]}, "run_times": {"this_property": ["Our DFT code, r²SCAN single point, 15 runs (10 atoms, 128 k-points): 9 to 18 s each on 4 vCPUs (AMD EPYC), summing to 3.6 min.", "Our DFT code, r²SCAN single point, 54 runs: from 7 s (20 atoms, 64 k-points) to 19 s (40 atoms, 32 k-points) on 16 vCPUs, summing to 11 min.", "Our DFT code, r²SCAN DFPT permittivity and Born charges with their ground state (10 atoms, 175 k-points, further k-points of its own for the field's response): 7 s on 16 vCPUs (AMD EPYC).", "phonopy, phonon spectrum and thermal properties from given force constants (10 atoms): 3 s on 4 vCPUs (AMD EPYC).", "phonopy, phonon density of states from given force constants (10 atoms): 2 s on 4 vCPUs (AMD EPYC).", "Together these used 3.1 vCPU-hours."]}}